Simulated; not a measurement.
{"formula": "C9H11Cl3N2O5", "space_group": "P-1", "property": "Bader charges", "method": {"name": "r²SCAN+rVV10, with Bader's analysis of the density", "program": "our DFT code", "known_error": "In our tests on over 100 crystals, our DFT code's and VASP's mean charges of an element differed by 0.01 e in the median, and by about 0.3 e at most, in perchlorates, where our DFT code's match a calculation with all the electrons."}, "notes": ["Sites are numbered by element in the order of the structure's list, and are given only where an element's atoms differ by 0.05 e or more.", "A Bader charge is not an oxidation state: in a salt it's usually smaller, and in an alloy it also counts how the atoms share the space.", "Our own script averages the atoms' charges, and gives any maximum of the density on a bond between two like atoms of a non-metal or metalloid to those atoms.", "The remaining notes are on the crystal's structure and ground state.", "In a crystal of molecules, the gap in r²SCAN+rVV10 was typically 35 to 45% narrower than by G₀W₀ in our tests."], "values": {"mean_charges_e": {"C": 0.31, "H": 0.3, "O": -0.95, "N": -0.43, "Cl": -0.16}, "charges_of_unlike_sites_e": {"C1": 0.35, "C2": 0.0, "C3": 1.86, "C4": 0.01, "C5": 0.22, "C6": 0.03, "C7": -0.02, "C8": 0.04, "C9": 0.29, "H1": 0.62, "H2": 0.62, "H3": 0.12, "H4": 0.1, "H5": 0.06, "H6": 0.07, "H7": 0.51, "H8": 0.54, "H9": 0.14, "H10": 0.52, "H11": 0.03, "O1": -1.23, "O2": -1.28, "O3": -0.48, "O4": -0.49, "O5": -1.26, "N1": 0.36, "N2": -1.22}, "mean_basin_volumes_Å3": {"C": 8.9, "H": 4.3, "O": 17.1, "N": 9.9, "Cl": 27.4}}, "structure": {"cell": {"a": 6.7, "b": 8.074, "c": 12.219, "alpha": 101.8, "beta": 94.19, "gamma": 96.4}, "sites": [["C", "2i", 0.0943, 0.1788, 0.1716], ["C", "2i", 0.2392, 0.0832, 0.5218], ["C", "2i", 0.2517, 0.2015, 0.0848], ["C", "2i", 0.2587, 0.2453, 0.5893], ["C", "2i", 0.2991, 0.9509, 0.5679], ["C", "2i", 0.337, 0.2775, 0.7019], ["C", "2i", 0.3462, 0.4508, 0.7755], ["C", "2i", 0.3818, 0.9772, 0.6784], ["C", "2i", 0.3993, 0.1407, 0.7434], ["H", "2i", 0.057, 0.6662, 0.0571], ["H", "2i", 0.1616, 0.5055, 0.0693], ["H", "2i", 0.179, 0.0582, 0.4347], ["H", "2i", 0.2136, 0.3504, 0.5547], ["H", "2i", 0.2183, 0.4542, 0.8264], ["H", "2i", 0.3363, 0.5468, 0.7251], ["H", "2i", 0.3838, 0.2219, 0.9149], ["H", "2i", 0.3798, 0.7446, 0.1251], ["H", "2i", 0.4304, 0.8729, 0.7121], ["H", "2i", 0.4813, 0.9419, 0.12], ["H", "2i", 0.5158, 0.5134, 0.1672], ["O", "2i", 0.1559, 0.6249, 0.1036], ["O", "2i", 0.2068, 0.2902, 0.0152], ["O", "2i", 0.2192, 0.7599, 0.3981], ["O", "2i", 0.3124, 0.6611, 0.5432], ["O", "2i", 0.4085, 0.1361, 0.094], ["N", "2i", 0.2756, 0.7787, 0.4982], ["N", "2i", 0.4837, 0.1708, 0.8598], ["Cl", "2i", 0.1068, 0.9857, 0.2182], ["Cl", "2i", 0.1568, 0.3564, 0.2875], ["Cl", "2i", 0.1557, 0.8234, 0.8882]], "relaxed_in": "r²SCAN+rVV10", "starting_structure": "a measured one from the Crystallography Open Database"}, "ground_state": {"method": "r²SCAN+rVV10", "program": "our DFT code", "energy_above_hull_meV_per_atom": 343, "magnetic_order": "none"}, "notes_on_the_results": {"notes": ["The remaining notes are on the crystal's structure and ground state.", "Its volume ends 7% smaller than in the measured structure from which it began. The calculation leaves out thermal and zero-point expansion."]}, "run_times": {"this_property": ["Our DFT code, r²SCAN+rVV10 single point with Bader charges (60 atoms, 72 k-points): 82 s on 16 vCPUs (Intel Xeon)."]}}